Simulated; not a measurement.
{"formula": "Ca2GeB2O7", "space_group": "P-42_1m", "property": "relaxed structure and formation energy", "method": {"name": "r²SCAN", "program": "dft", "known_error": "On oxides and halides in our tests, it missed measured formation enthalpies by 0.07 eV per atom and volumes by 1% on average. Its competing phases and elements may have used any of our builds. Put on one zero, their energies agreed within 0.13 meV per atom in nine of ten, but about one magnetic run in fifty ended in another state."}, "notes": ["A learned potential took the relaxation's first steps, and DFT finished it. No distortion of lower symmetry was looked for, except any that an order of spins or orbitals brings, so the crystal may be unstable against one.", "The hull is built from a list of measured and predicted phases of these elements, in the same method. Most of those were relaxed by a learned potential and then loosely by DFT, which in a few left the potential's cell as it was.", "A label such as O1 counts that element's sites, in the structure's order.", "Our list of phases has no other structure of this formula, so none was compared.", "The gap in r²SCAN is typically 20 to 30% too narrow, by our tests."], "values": {"formation_energy_eV_per_atom": -2.785, "energy_above_hull_meV_per_atom": 0, "cohesive_energy_eV_per_atom": 6.14, "band_gap_eV": 5.28, "gap_is_direct": false, "least_direct_gap_eV": 5.4, "density_g_per_cm3": 3.76, "volume_Å3_per_atom": 10.53, "magnetic_order": "none", "dimensions_of_bonding": 3, "is_polar": false, "nearest_neighbours_Å": {"B–O": 1.38, "Ge–O": 1.75, "Ca–O": 2.34}, "neighbours": {"Ca": "8 O at 2.34 to 2.54 Å", "Ge": "4 O at 1.75 Å [GeO₄ tetrahedron]", "B": "4 O (1 at 1.38, 1 at 1.46 and 2 at 1.57 Å)", "O1": "2 B at 1.46 Å (135° apart) and 2 Ca at 2.34 Å", "O2": "1 B at 1.38 Å and 3 Ca (1 at 2.39 and 2 at 2.52 Å)", "O3": "1 B at 1.57 Å, 1 Ge at 1.75 Å (B–O–Ge 117°) and 2 Ca at 2.36 and 2.54 Å"}, "shortest_distances_of_other_pairs_Å": {"Ca–Ca": 3.27, "Ca–Ge": 3.61}, "lowest_mixture_of_other_formulas": [{"formula": "Ca10Ge16B6O51", "space_group": "Pba2", "share_of_atoms": 0.432, "formation_energy_eV_per_atom": -2.43, "structure_is_from": "the Materials Project"}, {"formula": "Ca2B2O5", "space_group": "P2_12_12_1", "share_of_atoms": 0.422, "formation_energy_eV_per_atom": -3.066, "structure_is_from": "the Materials Project"}, {"formula": "CaB2O4", "space_group": "Pccn", "share_of_atoms": 0.146, "formation_energy_eV_per_atom": -2.935, "structure_is_from": "the Materials Project"}], "energy_above_that_mixture_meV_per_atom": -13}, "structure": {"cell": {"a": 7.247, "c": 4.814}, "sites": [["Ca", "4e", 0.1595, 0.6595, 0.4907], ["Ge", "2a", 0, 0, 0], ["B", "4e", 0.3687, 0.8687, 0.0459], ["O", "2c", 0, 0.5, 0.838], ["O", "4e", 0.355, 0.855, 0.76], ["O", "8f", 0.0792, 0.1851, 0.7978]], "relaxed_in": "r²SCAN", "before_relaxation": {"source": "a guess, made by putting other elements into another crystal's structure, and relaxing or resizing it with learned potentials", "space_group": "P-42_1m", "cell": {"a": 7.247, "c": 4.825}, "sites": [["Ca", "4e", 0.1591, 0.6591, 0.4917], ["Ge", "2a", 0, 0, 0], ["B", "4e", 0.3682, 0.8682, 0.0449], ["O", "2c", 0, 0.5, 0.8408], ["O", "4e", 0.3541, 0.8541, 0.7595], ["O", "8f", 0.0801, 0.1852, 0.799]]}}, "notes_on_the_results": {"notes": ["Through its 8 O, Ca shares a face with 1 Ca, edges with 4 Ca and 3 B, and corners with 4 Ge and 3 B. Through its 4 O, Ge shares corners with 8 Ca and 4 B. Through its 4 O, B shares edges with 3 Ca, and corners with 3 Ca, 2 Ge and 1 B (B–O–B 135°).", "The formation energy is relative to fcc Ca, diamond Ge, α-rhombohedral B and O₂ molecules.", "The relaxed crystal is itself among the listed phases, one built by analogy with a form of Ca₂SiB₂O₇.", "No moments survive from a start with parallel spins.", "The band gap is indirect, from Z to Γ. The least direct gap lies at Γ."]}, "run_times": {"relaxation_and_ground_state": ["The learned potential PET-MAD, first guess at the structure, which DFT may not use (24 atoms): 15 s on 4 vCPUs (AMD EPYC).", "r²SCAN single point, 2 runs (24 atoms): 21 s (48 k-points, spin-polarised) and 25 s (144 k-points) on 4 vCPUs (AMD EPYC).", "r²SCAN relaxation (24 atoms, 48 k-points, 6 steps): 26 s on 4 vCPUs (AMD EPYC).", "r²SCAN single point with band energies (24 atoms, 48 k-points, bands at 33 k-points): 12 s on 16 vCPUs (AMD EPYC).", "r²SCAN single point with band energies (24 atoms, 48 k-points, bands at 9 k-points): 17 s on 4 vCPUs (AMD EPYC).", "Together these used 10 vCPU-minutes."]}}